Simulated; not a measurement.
{"fragment": "H", "formula": "H", "covered_by": "O*, 8 in the cell, or 7.8 a nm²", "face": "Ir(111)", "about": "Part of a network of reactions for the thermal atomic layer deposition of Ir on itself. The slab was cut from the crystal at rev-vdW-DF2's lattice (a = 3.859 Å), and is 11.1 Å thick, with its lowest 67% of atoms held. In rev-vdW-DF2's tests of this slab with Cl, CO and an adatom, a finer k-mesh than the energies' moved an energy of adsorption by up to 0.02 eV (1.0%), a wider cell (where the site was the same) by 0.05 eV (2.3%), and more held layers by 0.06 eV (2.9%), where the percentages are of those energies' mean size.", "method": "Plane-wave PAW DFT in our DFT code. rev-vdW-DF2 made the structures and vibrations, from starts that learned potentials proposed, and r²SCAN+rVV10, optB88-vdW and RPBE are single points on those structures. optB88-vdW is close kin to rev-vdW-DF2, so their agreement shows little. RPBE has no dispersion, so it binds large fragments too weakly, to the slab and to each other. A star marks what is adsorbed. Energies are electronic, with no zero-point energy unless they say so. PET-MAD ran with D3 dispersion. The slab is Ir96, with its lowest 64 atoms held, in a cell of 1.03 nm² by 25 Å, with a dipole correction. Its k-mesh is 2×2 shifted for structures and 3×3 shifted for energies, which are extrapolated from a Gaussian smearing of 0.2 eV. Each energy had a search for lower electronic states. rev-vdW-DF2's also tested for a magnet, and the other methods have spin only where it found one. In a bond or a structure the slab's atoms are marked (s) and the layer's (l), and z is from the slab's highest atom under the layer alone. Atoms count as bonded within 1.22 times the sum of their covalent radii plus 0.1 Å, and hollows of different stacking aren't told apart. Wavenumbers are with the slab held still, so by the reduced mass the stretch of a bond to one of its atoms is too low, by up to about half where that atom is much the lighter. The layer is held still too, so the stretch of a heavy atom's bond to one of its light atoms can be several times too low. The layer's copies are spectators, and whatever the equation names is added to them. Every structure has that same count, which stay whole on the slab but are arranged anew, and its energy is taken against the layer alone, as its own search arranged it, which needn't be the lowest way. What is added can squeeze the spectators into the rest of a small cell, which can cost more than on a wide face at this coverage. Only a metal atom that is added, bare or in a complex, may bond to spectators, and not if one of its ligands is their like. Any other bond to one counts as another species, and so as another step. Whether such a layer would form, or last at a process's temperature, isn't tested here.", "the_layer_alone_in_rev-vdW-DF2": {"copies_by_their_bonds": {"O to 3 Ir": 8}}, "known_errors": ["Against 9 binding energies of H, O and small molecules on Ru, Rh and Ir, derived from measurements, the mean absolute error was 0.33 eV (29% of the mean size) in rev-vdW-DF2, 0.49 (43%) in r²SCAN+rVV10, 0.33 (29%) in optB88-vdW and 0.29 (25%) in RPBE. In rev-vdW-DF2, all of them were too strong. RPBE's error is mostly that of NH₃ and two alkanes, which it binds too weakly or not at all. In rev-vdW-DF2, 7 differences between them of over 0.2 eV (0.61 on average) were 25% off, and 100% had the right sign. So rev-vdW-DF2 missed our pass mark (0.2 eV and 25%, with differences under 50% off and 85% right in sign). Trends between faces are barely tested. No measured case had a halogen, a precursor or a large ligand, or was on Mo or a compound.", "That check is of clean faces. Among spectators only two values were checked, water's binding among O on Ru and CO's barrier to burning among O on Rh (with 0.44 of a layer, against the measured 0.5), and the mean absolute error was 0.18 eV (20% of the mean size) in rev-vdW-DF2, 0.33 (37%) in r²SCAN+rVV10, 0.18 (21%) in optB88-vdW and 0.27 (30%) in RPBE. These are too few for a pass.", "A lower arrangement may exist. A fragment that is no step's reactant has seldom had such a start.", "Of 161 random states and tops on covered faces, a search twice as long from another seed found one lower by over 0.1 eV for 29 (18%), by 1.12 eV at most, and only a higher one for 25. It found one for 1 of the 2 that had none.", "In 14 random cases with no spin in the narrower cells, VASP's r²SCAN+rVV10 gave the saddles' heights over their two ends within 0.008 eV of this program's on average (1.0% of their mean size), and 0.04 eV at worst."], "search": "The learned potential PET-MAD relaxed 72 starts, and then 32 changes to the lowest. Some were set aside, as it bonded to a spectator (4 starts). Another learned potential relaxed the lowest again. DFT relaxed 4 of the proposed structures.", "reaction": "0.5 H2(g) → H*", "its_energy_eV": {"covered": {"rev-vdW-DF2": -0.09, "r²SCAN+rVV10": -0.22, "optB88-vdW": -0.03, "RPBE": 0.06, "range": "0.28 eV, of values near zero (0.19 eV without RPBE)", "signs": "differ, but only by RPBE's"}, "clean": {"rev-vdW-DF2": -0.5, "r²SCAN+rVV10": -0.62, "optB88-vdW": -0.47, "RPBE": -0.37}}, "rise_from_the_clean_face_eV": {"rev-vdW-DF2": 0.41, "r²SCAN+rVV10": 0.41, "optB88-vdW": 0.44, "RPBE": 0.43, "range": "0.03 eV, 7% of their mean size (0.03 eV without RPBE)", "signs": "agree"}, "in_rev-vdW-DF2": {"bonded": "H to 1 Ir", "bonded_on_the_clean_face": "H to 1 Ir", "bonds_to_the_slab_Å": {"H1–Ir(s)": [1.6]}, "bader_charge_e": -0.04, "work_function_eV": {"the_layer_alone": 6.22, "with_it": 6.26}, "wavenumbers_cm-1": "498 502 2118", "to_the_nearest_spectators_Å": ["H1–O(l) 3.06", "H1–O(l) 3.14", "H1–O(l) 3.22"], "structure_Å": "H1 0.00 0.00 1.53; Ir(s) 0.00 0.04 -0.07; O(l) -0.01 -3.05 1.26; O(l) -2.66 1.64 1.23; O(l) 2.76 1.63 1.22"}, "run_times": ["a search for a fragment's layers with the learned potential PET-MAD (114 atoms): 1,346 s on 16 vCPUs (AMD EPYC).", "anneals by molecular dynamics, and relaxations with a learned potential, and not DFT (104 atoms): 141 s on one shared H100.", "relaxations with a learned potential, and not DFT, 2 runs (104 to 105 atoms): 1 to 2 s each on one shared H100.", "rev-vdW-DF2 relaxation of a slab in our DFT code, 8 runs (104 to 105 atoms): 69 to 508 s each on 16 vCPUs (AMD EPYC, Intel Xeon).", "rev-vdW-DF2 single point on a slab in our DFT code, with a search for lower electronic states, 4 runs (104 to 105 atoms): 70 to 1,681 s each on 16 vCPUs (AMD EPYC, Intel Xeon).", "a search for a fragment's poses with the learned potential PET-MAD (97 atoms): 74 s on 16 vCPUs (Intel Xeon).", "a search for a fragment's poses among spectators with the learned potential PET-MAD (105 atoms): 357 s on 16 vCPUs (Intel Xeon).", "r²SCAN+rVV10 single point on a slab in our DFT code, with a search for lower electronic states, 2 runs (104 to 105 atoms): 424 to 910 s each on 16 vCPUs (AMD EPYC, Intel Xeon).", "optB88-vdW single point on a slab in our DFT code, with a search for lower electronic states, 2 runs (104 to 105 atoms): 82 to 129 s each on 16 vCPUs (AMD EPYC, Intel Xeon).", "RPBE single point on a slab in our DFT code, with a search for lower electronic states, 2 runs (104 to 105 atoms): 72 to 139 s each on 16 vCPUs (AMD EPYC, Intel Xeon).", "rev-vdW-DF2 force constants of an adsorbate by finite differences in our DFT code (105 atoms): 446 s on 16 vCPUs (Intel Xeon)."]}